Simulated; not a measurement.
{"formula": "NaPO2F2", "space_group": "P-1", "property": "band gap", "method": {"name": "HSE06, without phonons or spin–orbit coupling, but for the values that name the coupling", "program": "dft"}, "structure": {"cell": {"a": 6.683, "b": 6.873, "c": 8.262, "alpha": 112.14, "beta": 96.3, "gamma": 96.64}, "sites": [["Na", "2i", 0.0694, 0.4032, 0.3013], ["Na", "2i", 0.3181, 0.8931, 0.5951], ["P", "2i", 0.0879, 0.876, 0.2088], ["P", "2i", 0.3806, 0.435, 0.6783], ["O", "2i", 0.0316, 0.9483, 0.7454], ["O", "2i", 0.1119, 0.7475, 0.3158], ["O", "2i", 0.2469, 0.5478, 0.6017], ["O", "2i", 0.4129, 0.2174, 0.5738], ["F", "2i", 0.0067, 0.7201, 1.0106], ["F", "2i", 0.3187, 0.4472, 0.8575], ["F", "2i", 0.3042, 0.9598, 0.1802], ["F", "2i", 0.4066, 0.4135, 0.2427]], "relaxed_in": "r²SCAN", "starting_structure": "a calculated one from the Open Quantum Materials Database"}, "values": {"band_gap_eV": 7.22, "gap_type": "direct", "valence_top_at": "Γ", "conduction_bottom_at": "Γ", "least_direct_gap_eV": 7.22, "band_gap_with_spin_orbit_eV": 7.22}, "ground_state": {"method": "r²SCAN", "program": "dft", "energy_above_hull_meV_per_atom": 0, "band_gap_eV": 6.1, "magnetic_order": "none"}, "notes_on_the_results": {"notes": ["Spin–orbit coupling doesn't change the gap in r²SCAN on this structure, and so is taken not to change HSE06's."], "on_the_method": {"known_error": "In our tests on 19 crystals other than halides to which it gave over 6 eV, HSE06 missed the measured gap, mostly an edge of absorption, by 0.65 eV on average, and was usually too narrow."}}, "run_times": {"this_property": ["HSE06 single point with band energies (24 atoms, 18 k-points, bands at 7 k-points): 16 s on 16 vCPUs (AMD EPYC).", "r²SCAN+SOC single point with band energies (24 atoms, 36 k-points, with a search for the band edges over many further k-points): 17 s on 16 vCPUs (AMD EPYC).", "Together these used 8.8 vCPU-minutes.", "Of these, the runs added for a study of the band edges with spin–orbit coupling (methods run: r²SCAN+SOC) used 4.5 vCPU-minutes.", "A calculation may also rest on runs that weren't added for it."]}}